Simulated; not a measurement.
{"formula": "NiAuF", "space_group": "Cmc2_1", "property": "magnetic ordering temperature, exchange couplings and magnons", "method": {"name": "r²SCAN linear response, with a classical Monte Carlo", "program": "The DFT code and UppASD 6.0.2"}, "notes": ["The spins are turned slightly, with all the electrons free to relax, and the energy is mapped on E = −Σ J e·e over pairs of unit vectors, so a positive J favours parallel spins.", "The Curie–Weiss temperature is much rougher than an ordering temperature, and can have the wrong sign where couplings compete.", "A coupling's neighbours are the number of such pairs that an atom of its first site has, on average.", "The values leave out spin–orbit coupling.", "The remaining notes are on the crystal's structure and ground state.", "Without a U, r²SCAN can turn an insulating oxide or halide with moments into a metal.", "r²SCAN can give a metal moments that are too large, or that the real one lacks, and can choose the wrong order."], "caution": "Some of these results are doubtful; see the notes after them.", "structure": {"cell": {"a": 2.806, "b": 12.073, "c": 5.212}, "sites": [["Ni", "4a", 0, 0.1529, 0], ["Au", "4a", 0, 0.4777, 0.2005], ["F", "4a", 0, 0.2644, 0.7041]], "relaxed_in": "r²SCAN", "starting_structure": "a calculated one from the Alexandria database"}, "values": {"neel_temperature_K": 268, "mean_field_temperature_K": 359, "curie_weiss_temperature_K": 61, "model_keeps_the_order": true, "magnon_bandwidth_meV": 164, "mean_spins_with_what_they_induce_μB": {"Ni": 1.54}, "chief_couplings": [{"pair": "Ni–Ni", "distance_Å": 2.81, "neighbours": 2, "spins": "parallel", "J_meV": 19.0}, {"pair": "Ni–Ni", "distance_Å": 3.78, "neighbours": 4, "spins": "opposed", "J_meV": -3.5}, {"pair": "Ni–Ni", "distance_Å": 4.52, "neighbours": 2, "spins": "opposed", "J_meV": 1.2}, {"pair": "Ni–Ni", "distance_Å": 5.32, "neighbours": 4, "spins": "opposed", "J_meV": -9.0}, {"pair": "Ni–Ni", "distance_Å": 5.61, "neighbours": 2, "spins": "parallel", "J_meV": 4.0}, {"pair": "Ni–Ni", "distance_Å": 5.92, "neighbours": 4, "spins": "parallel", "J_meV": -0.7}]}, "ground_state": {"method": "r²SCAN", "program": "dft", "energy_above_hull_meV_per_atom": 277, "magnetic_order": "antiferromagnetic"}, "notes_on_the_results": {"notes": ["An oxide or a halide without a gap is often a false metal, whose couplings can be far from the real crystal's.", "In this calculation it is a metal.", "All of one atom's couplings add up to: Ni +92.8 meV. In such a sum each counts as positive where it favours this order. The model fades them out between 12 and 24 Å, and each sum is of the faded ones, though the chief couplings are given whole. In the model, parallel spins lie 39 meV per spin above this order, with the structure held.", "In the model this order is stable against every small turn, so no spiral, canting or other order lies lower. But the DFT code, with all the couplings that its k-mesh gives and none faded out, warned that the order is unstable. So it is doubtful that the order holds, though the model keeps it.", "The magnons are from linear spin-wave theory without anisotropy, and long waves travel at 28 km/s in the fastest direction. The long waves' speed in the slowest direction couldn't be settled. But the long waves depend too much on distant couplings for that to be given as a value. The higher magnons would be broadened by the electrons' spin flips.", "The response is on a k-mesh of 960 points, with a smearing of 0.1 eV.", "A metal's distant couplings converge slowly. In our test on 142 metals of up to 16 atoms, by the force theorem, a k-mesh 1.5 times as fine, with the couplings faded out by 36 Å, changed the mean-field temperature by a median 1%. It changed those stiffnesses and magnon speeds that we would give as values by a median 3%, and one in ten by over 14%, and it reversed the order's stability against small turns in 9 of the metals."]}, "run_times": {"this_property": ["r²SCAN single point (6 atoms, 200 k-points, spin-polarised, light settings): 15 s on 4 vCPUs (AMD EPYC).", "r²SCAN single point with exchange couplings (6 atoms, 960 k-points, spin-polarised): 21 min on 8 vCPUs (Intel Xeon).", "UppASD, classical Heisenberg Monte Carlo temperature scan with the model's ground state and spin waves (2 spins and 1,282 couplings per cell, supercells of some thousands of spins): 8.0 min on 2 vCPUs (AMD EPYC).", "Together these used 3.1 vCPU-hours."]}}